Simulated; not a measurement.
{"formula": "C14H2F10N2", "space_group": "P2_1/c", "property": "band gap", "method": {"name": "HSE06, without phonons or spin–orbit coupling, but for the values that name the coupling", "program": "dft", "known_error": ""}, "notes": ["Coordinates of k are in the reciprocal axes of the conventional cell."], "structure": {"cell": {"a": 6.651, "b": 7.638, "c": 12.877, "beta": 104.46}, "sites": [["C", "4e", 0.0072, 0.085, 0.1765], ["C", "4e", 0.0483, 0.2326, 0.5336], ["C", "4e", 0.0812, 0.6586, 0.4243], ["C", "4e", 0.2112, 0.1163, 0.2306], ["C", "4e", 0.2524, 0.1988, 0.5866], ["C", "4e", 0.2905, 0.6265, 0.4871], ["C", "4e", 0.335, 0.2237, 0.1854], ["H", "4e", 0.3485, 0.7069, 0.5583], ["N", "4e", 0.4047, 0.5042, 0.4629], ["F", "4e", 0.0239, 0.661, 0.0633], ["F", "4e", 0.1041, 0.0152, 0.7745], ["F", "4e", 0.2878, 0.0484, 0.3271], ["F", "4e", 0.3688, 0.0953, 0.5429], ["F", "4e", 0.4696, 0.7467, 0.7619]], "relaxed_in": "r²SCAN+rVV10", "starting_structure": "a measured one from the Crystallography Open Database"}, "values": {"band_gap_eV": 3.29, "gap_type": "indirect", "valence_top_at": "zone-boundary point k = (0.5, 0, 0)", "conduction_bottom_at": "Γ", "least_direct_gap_eV": 3.34, "least_direct_gap_at": "Γ", "band_gap_with_spin_orbit_eV": 3.29}, "ground_state": {"method": "r²SCAN+rVV10", "program": "dft", "energy_above_hull_meV_per_atom": 380, "band_gap_eV": 2.51, "magnetic_order": "none"}, "notes_on_the_results": {"notes": ["Spin–orbit coupling doesn't change the gap in r²SCAN on this structure, and so is taken not to change HSE06's.", "The remaining notes are on the crystal's structure and ground state.", "Its volume ends 6% smaller than in the measured structure from which it began. The calculation leaves out thermal and zero-point expansion."]}, "run_times": {"this_property": ["HSE06 single point with band energies (56 atoms, 16 k-points, bands at 5 k-points): 29 s on 32 vCPUs (Intel Xeon).", "r²SCAN single point, 2 runs (56 atoms): 13 s (16 k-points) and 38 s (75 k-points) on 16 vCPUs (Intel Xeon).", "r²SCAN single point with band energies, 3 runs (56 atoms, 16 k-points): from 17 s (bands at 35 k-points) to 38 s (bands at 68 k-points) on 16 vCPUs (Intel Xeon), summing to 75 s.", "r²SCAN+SOC single point with band energies (56 atoms, 16 k-points, with a search for the band edges over many further k-points): 71 s on 16 vCPUs (Intel Xeon).", "Together these used 68 vCPU-minutes.", "Of these, the runs added for a study of the band edges with spin–orbit coupling (methods run: r²SCAN, r²SCAN+SOC) used 53 vCPU-minutes.", "A calculation may also rest on runs that weren't added for it."]}}